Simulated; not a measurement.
{"material": "amorphous SiO₂/largely crystalline HfO₂ with an oxide layer of 50% Lu and 50% Mg", "family": "dipole layers between amorphous silica and largely crystalline hafnia", "design": {"dopant": "Mg", "codopant": "Lu", "share": 50}, "added_cations_1e14_per_cm2": {"Lu": 3.63, "Mg": 3.63}, "method": "Learned potentials made this structure. NEP89 quenched the two films, and PET-MAD relaxed them, and then, with every mass set to 25 u, melted the middle of the stack at 5000 K, held it at 3200 K for 4.5 ps, cooled it to 1400 K in 9 ps and then to 100 K, and relaxed it. r²SCAN at 500 eV (PAW, Γ point, dipole correction) then relaxed it for up to 12 steps, towards 0.12 eV/Å. Atoms tagged 0 stayed where the potentials put them, and those tagged 2 moved as one body. The undoped stacks' and crystalline oxides' values were calculated beforehand in the DFT code, with the same PAW files. A threshold shift is the vacuum step of a blank, which is the same stack with a layer of HfO₂, less this stack's.", "check_against_measurements": "This method missed its check: for six elements, differences between mean shifts were 0.32 V off, where 0.25 was allowed and predicting no change gives 0.44. That supports a large change's direction, and not its size. The other quantities are unchecked. No measured shift was compared for Lu.", "limits": "There is no silicon channel, gate metal or fixed charge, and the layer was put at the interface by hand. The potentials have no explicit long-range electrostatics. PET-MAD's energies favour large dipoles more than r²SCAN's do, so it probably exaggerates differences between layers. The slab's free faces can set its gap. The melt's height is fixed by an assumed volume for each oxide, which the added thickness mostly repeats.", "note": "This is one small glass. Its step scatters from glass to glass by 0.6 to 1.2 V, depending on the layer, so only the mean of many is a prediction. A state's shares are as the DFT code divides it among the atoms, and another division would give other shares.", "zero_of_the_shifts": "The blank only adds HfO₂ to HfO₂, which should shift nothing, yet its vacuum step lies 0.26 ± 0.05 V from that of the stack with no layer, for an unknown cause. So the zero of these shifts is unsure by about that much, and those from the blank were mostly more negative than the measured ones.", "threshold_shift_of_all_cells_V": {"mean": -0.289, "standard_error": 0.077, "cells": 128, "mean_from_the_stack_with_no_layer": -0.025}, "r2SCAN": {"vacuum_step_hafnia_less_silica_eV": -1.575, "slab_gap_eV": 4.264, "highest_filled_state_shares": {"O": 0.94, "Si": 0.03, "Hf": 0.0, "Mg": 0.01, "Lu": 0.01}, "lowest_empty_state_shares": {"O": 0.51, "Si": 0.02, "Hf": 0.41, "Mg": 0.02, "Lu": 0.05}, "threshold_shift_V": -0.424, "largest_force_left_eV_per_angstrom": 0.107, "dopants": {"Lu": {"effective_coordination_number": 5.02, "oxygen_bond_angstrom": 2.225, "share_of_its_oxygens_on_Si": 0.71, "share_of_its_oxygens_on_Hf": 0.41}, "Mg": {"effective_coordination_number": 4.12, "oxygen_bond_angstrom": 2.0, "share_of_its_oxygens_on_Si": 0.53, "share_of_its_oxygens_on_Hf": 0.53}}, "Si_O_Si_bridges": 39, "oxygens_on_one_Si": 18, "O_O_bonds": 0}, "HSE06_on_that_structure": {"vacuum_step_hafnia_less_silica_eV": -1.666, "slab_gap_eV": 5.392}, "structure_from_the_learned_potentials": {"cell_angstrom": [10.5, 10.5, 28.0], "elements": "O O O O Si O O Si O O O Si O O Si O O Si O O O O O O O O O O Si O Si O Si O O Si O Si O O O O Si O Si O O Si O O Si Si Si O O Si O O O O O Si Si O Si Si O Si Si Si O O O O O O O O O O O Hf Hf O Hf Hf O O O O O O O O O O O O O Hf O Hf O Hf O O O Hf O O O O Hf O O O O O Hf O Hf O Hf Hf Hf Hf Hf Hf Hf Hf O O O Hf Hf O O Hf O O O Hf O Hf Mg Mg O O O Lu Lu Lu O O O Mg Mg O O O O Lu", "tags": "101111010100111100110011010010011000100010010101010101110000000101001001112111112221212111222121222222121211122211112212112111112122122222221112111111111111111111", "positions_angstrom": [[1.188, 2.048, 9.609], [8.316, 8.392, 5.232], [2.432, 5.183, 11.973], [1.826, 10.073, 12.044], [10.37, 2.68, 10.354], [7.926, 3.901, 11.814], [6.318, 6.711, 5.053], [2.624, 4.217, 13.299], [1.421, 1.264, 5.307], [9.633, 1.435, 11.072], [6.534, 1.057, 5.732], [5.37, 5.598, 5.745], [3.67, 9.956, 10.04], [3.745, 5.691, 9.76], [7.159, 9.559, 10.672], [2.913, 2.638, 13.004], [9.181, 1.003, 5.373], [1.27, 0.757, 8.604], [6.822, 0.582, 10.876], [7.116, 3.604, 19.154], [0.269, 9.429, 5.508], [5.67, 9.144, 5.54], [7.921, 8.935, 12.0], [3.832, 7.91, 8.426], [2.613, 5.385, 7.348], [4.413, 6.773, 12.239], [7.86, 4.992, 7.909], [8.038, 2.604, 7.09], [3.225, 6.37, 11.194], [3.978, 0.631, 5.508], [2.709, 4.539, 5.964], [9.182, 5.759, 10.2], [2.286, 9.352, 10.614], [3.137, 3.019, 6.261], [5.168, 0.045, 7.805], [8.206, 8.943, 8.132], [1.179, 9.886, 9.518], [0.126, 0.5, 5.891], [1.202, 4.577, 5.372], [2.591, 0.856, 7.677], [8.299, 0.189, 15.698], [9.595, 8.329, 7.553], [6.825, 8.054, 5.814], [2.338, 7.727, 10.884], [2.78, 1.459, 6.176], [5.919, 8.82, 9.872], [8.992, 4.563, 5.57], [4.707, 6.295, 13.81], [10.44, 6.802, 5.579], [6.576, 9.292, 14.301], [10.389, 5.257, 6.052], [10.248, 8.159, 15.401], [3.793, 6.082, 8.189], [9.32, 5.856, 12.941], [9.437, 3.392, 9.241], [7.214, 0.276, 14.444], [3.939, 5.173, 5.076], [8.042, 10.459, 7.566], [7.034, 8.044, 7.443], [0.086, 0.824, 7.503], [4.993, 6.322, 7.145], [9.786, 8.22, 5.938], [7.77, 4.099, 6.56], [8.409, 9.107, 9.686], [9.235, 4.966, 8.779], [4.665, 9.268, 8.91], [6.305, 4.276, 5.901], [5.329, 0.082, 6.182], [9.192, 4.848, 11.635], [7.97, 1.132, 6.455], [10.423, 5.112, 7.687], [0.931, 7.09, 15.318], [4.021, 7.352, 14.853], [9.916, 3.57, 19.283], [5.757, 7.113, 22.893], [2.131, 1.932, 17.127], [7.313, 2.055, 17.267], [9.854, 1.837, 17.285], [10.13, 8.822, 16.949], [2.392, 5.306, 17.23], [8.519, 1.861, 21.13], [1.799, 8.858, 22.519], [4.386, 0.11, 21.42], [9.872, 8.909, 14.055], [9.633, 3.611, 21.42], [8.766, 7.05, 17.579], [5.798, 5.356, 20.937], [9.909, 0.025, 19.194], [4.544, 0.163, 19.226], [7.5, 5.566, 17.693], [8.199, 7.107, 22.945], [2.947, 0.109, 22.944], [3.27, 5.36, 21.131], [6.055, 1.379, 14.631], [0.506, 7.111, 22.891], [1.921, 3.573, 19.087], [5.757, 3.609, 22.894], [0.549, 8.857, 20.934], [2.947, 3.609, 22.947], [1.799, 5.359, 22.519], [8.198, 0.108, 22.943], [7.051, 8.858, 22.52], [5.01, 9.458, 17.006], [1.799, 1.857, 22.519], [9.86, 7.152, 19.225], [0.547, 5.36, 20.933], [7.078, 0.23, 19.054], [0.994, 8.818, 18.759], [5.126, 7.106, 19.107], [3.27, 1.86, 21.13], [8.521, 8.858, 21.13], [8.519, 5.36, 21.129], [0.98, 5.394, 18.81], [1.897, 7.109, 19.138], [4.534, 3.597, 19.292], [2.352, 8.852, 17.199], [8.198, 3.611, 22.947], [5.797, 1.851, 20.937], [2.312, 0.86, 13.583], [0.547, 1.85, 20.935], [3.317, 0.156, 17.296], [10.065, 5.282, 17.256], [7.05, 1.857, 22.521], [5.801, 9.022, 18.766], [8.526, 0.138, 17.692], [5.825, 5.203, 18.773], [0.793, 1.836, 18.778], [8.65, 3.654, 17.727], [4.384, 3.61, 21.423], [5.931, 1.904, 18.823], [2.947, 7.109, 22.944], [5.798, 8.857, 20.937], [3.292, 0.037, 15.1], [9.636, 0.11, 21.418], [7.05, 5.359, 22.521], [3.27, 8.859, 21.13], [0.507, 3.611, 22.889], [4.385, 7.111, 21.42], [5.757, 0.11, 22.893], [0.506, 0.109, 22.891], [7.602, 8.634, 17.863], [3.312, 3.558, 17.578], [5.109, 4.532, 16.973], [9.636, 7.11, 21.418], [4.791, 9.149, 15.092], [7.77, 2.013, 11.652], [8.266, 0.961, 13.372], [6.287, 6.209, 14.026], [8.907, 7.112, 15.513], [6.236, 3.132, 15.661], [10.153, 5.201, 14.893], [7.843, 7.522, 13.549], [8.572, 3.614, 15.551], [4.017, 4.797, 14.022], [0.461, 1.056, 14.023], [2.652, 7.065, 16.282], [9.495, 1.767, 15.133], [1.932, 0.138, 18.923], [1.387, 4.292, 14.317], [4.69, 1.945, 17.167], [0.056, 3.873, 11.474], [9.838, 10.298, 12.42]]}, "structure_after_r2SCAN": {"cell_angstrom": [10.5, 10.5, 28.0], "elements": "O O O O Si O O Si O O O Si O O Si O O Si O O O O O O O O O O Si O Si O Si O O Si O Si O O O O Si O Si O O Si O O Si Si Si O O Si O O O O O Si Si O Si Si O Si Si Si O O O O O O O O O O O Hf Hf O Hf Hf O O O O O O O O O O O O O Hf O Hf O Hf O O O Hf O O O O Hf O O O O O Hf O Hf O Hf Hf Hf Hf Hf Hf Hf Hf O O O Hf Hf O O Hf O O O Hf O Hf Mg Mg O O O Lu Lu Lu O O O Mg Mg O O O O Lu", "tags": "101111010100111100110011010010011000100010010101010101110000000101001001112111112221212111222121222222121211122211112212112111112122122222221112111111111111111111", "positions_angstrom": [[1.163, 2.005, 9.658], [8.316, 8.392, 5.232], [2.346, 5.173, 11.892], [1.709, 9.989, 11.924], [10.3, 2.635, 10.328], [7.762, 3.864, 11.693], [6.318, 6.711, 5.053], [2.507, 4.121, 13.147], [1.421, 1.264, 5.307], [9.473, 1.388, 10.905], [6.534, 1.057, 5.732], [5.37, 5.598, 5.745], [3.635, 9.927, 10.0], [3.785, 5.664, 9.743], [7.011, 9.489, 10.591], [2.746, 2.57, 12.752], [9.181, 1.003, 5.373], [1.27, 0.757, 8.604], [6.633, 0.502, 10.751], [6.849, 3.606, 18.879], [0.269, 9.429, 5.508], [5.67, 9.144, 5.54], [7.709, 8.83, 11.913], [3.75, 7.896, 8.369], [2.613, 5.385, 7.348], [4.417, 6.667, 12.195], [7.86, 4.992, 7.909], [8.038, 2.604, 7.09], [3.211, 6.324, 11.143], [3.978, 0.631, 5.508], [2.709, 4.539, 5.964], [9.145, 5.743, 10.193], [2.246, 9.292, 10.528], [3.137, 3.019, 6.261], [5.168, 0.045, 7.805], [8.206, 8.943, 8.132], [1.164, 9.828, 9.418], [0.126, 0.5, 5.891], [1.202, 4.577, 5.372], [2.591, 0.856, 7.677], [7.993, 0.169, 15.431], [9.595, 8.329, 7.553], [6.825, 8.054, 5.814], [2.341, 7.678, 10.824], [2.78, 1.459, 6.176], [5.834, 8.688, 9.788], [8.992, 4.563, 5.57], [4.596, 6.135, 13.754], [10.44, 6.802, 5.579], [6.248, 9.365, 14.035], [10.389, 5.257, 6.052], [10.067, 8.116, 15.183], [3.793, 6.082, 8.189], [9.125, 5.82, 12.856], [9.445, 3.395, 9.198], [6.925, 0.343, 14.178], [3.939, 5.173, 5.076], [8.042, 10.459, 7.566], [7.034, 8.044, 7.443], [0.086, 0.824, 7.503], [4.993, 6.322, 7.145], [9.786, 8.22, 5.938], [7.77, 4.099, 6.56], [8.357, 9.123, 9.69], [9.235, 4.966, 8.779], [4.608, 9.239, 8.852], [6.305, 4.276, 5.901], [5.329, 0.082, 6.182], [9.052, 4.79, 11.58], [7.97, 1.132, 6.455], [10.423, 5.112, 7.687], [0.764, 7.068, 15.09], [3.894, 7.211, 14.739], [9.644, 3.528, 18.978], [5.485, 7.086, 22.576], [1.796, 1.886, 16.786], [7.011, 2.121, 16.925], [9.556, 1.815, 16.981], [9.894, 8.797, 16.698], [2.154, 5.262, 16.952], [8.248, 1.834, 20.814], [1.528, 8.831, 22.202], [4.114, 0.082, 21.103], [9.651, 8.843, 13.841], [9.362, 3.584, 21.103], [8.498, 7.031, 17.325], [5.526, 5.329, 20.62], [9.636, 0.007, 18.891], [4.274, 0.094, 18.946], [7.234, 5.543, 17.368], [7.927, 7.08, 22.628], [2.675, 0.082, 22.627], [2.999, 5.332, 20.814], [5.92, 1.606, 14.296], [0.234, 7.084, 22.574], [1.665, 3.511, 18.766], [5.485, 3.582, 22.578], [0.278, 8.83, 20.617], [2.676, 3.582, 22.63], [1.527, 5.332, 22.202], [7.927, 0.081, 22.626], [6.78, 8.831, 22.203], [4.725, 9.394, 16.73], [1.528, 1.83, 22.202], [9.602, 7.128, 18.944], [0.276, 5.332, 20.616], [6.795, 0.237, 18.729], [0.735, 8.801, 18.476], [4.863, 7.07, 18.79], [2.998, 1.833, 20.814], [8.25, 8.831, 20.813], [8.247, 5.333, 20.812], [0.745, 5.35, 18.523], [1.645, 7.077, 18.816], [4.255, 3.596, 18.965], [2.078, 8.832, 16.926], [7.926, 3.583, 22.63], [5.526, 1.824, 20.62], [2.082, 0.832, 13.389], [0.275, 1.823, 20.618], [3.047, 0.136, 17.061], [9.826, 5.258, 17.0], [6.778, 1.83, 22.204], [5.539, 8.991, 18.462], [8.24, 0.136, 17.403], [5.547, 5.172, 18.44], [0.509, 1.804, 18.459], [8.356, 3.628, 17.447], [4.113, 3.583, 21.106], [5.657, 1.91, 18.478], [2.676, 7.082, 22.628], [5.526, 8.83, 20.62], [3.062, -0.003, 14.857], [9.364, 0.083, 21.101], [6.779, 5.332, 22.204], [2.998, 8.832, 20.813], [0.235, 3.584, 22.572], [4.114, 7.084, 21.103], [5.486, 0.083, 22.576], [0.235, 0.082, 22.574], [7.342, 8.608, 17.574], [3.036, 3.482, 17.237], [4.881, 4.443, 16.644], [9.364, 7.083, 21.101], [4.502, 9.1, 14.84], [7.586, 1.974, 11.446], [8.071, 0.908, 13.126], [6.169, 5.914, 14.057], [8.733, 7.059, 15.292], [6.142, 3.528, 15.073], [10.068, 5.152, 14.741], [7.621, 7.446, 13.445], [8.406, 3.648, 15.232], [3.948, 4.613, 13.871], [0.223, 0.998, 13.785], [2.454, 7.042, 16.13], [9.234, 1.729, 14.856], [1.663, 0.128, 18.659], [1.322, 4.204, 14.217], [4.327, 1.832, 16.964], [-0.09, 3.794, 11.503], [9.623, 10.206, 12.205]]}, "run_times": ["melt and quench of 2 cells with the learned potential PET-MAD, 64 runs (162 atoms): 2,270 to 4,951 s each on 4 vCPUs (AMD EPYC, Intel Xeon).", "r²SCAN relaxation, 128 runs (162 atoms): 87 to 965 s each on 16 vCPUs (AMD EPYC, Intel Xeon).", "HSE06 single point, 4 runs (162 atoms): 624 to 1,263 s each on 16 vCPUs (AMD EPYC, Intel Xeon)."]}